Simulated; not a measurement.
{"formula": "Sr2YbNbO6", "space_group": "P2_1/c", "property": "relaxed structure and ground state", "method": {"name": "RPBE", "program": "dft", "in_general": "The crystal is relaxed with density functional theory in a plane-wave PAW code, using RPBE, a GGA functional, with spin. DFT starts from a learned potential's guess (PET-MAD or PET-OMat) where that lies near the starting structure, and from the starting structure too where the guess goes far. A few collinear magnetic orders are tried wherever a moment survives, and the relaxation keeps the starting symmetry unless such an order lowers it. All this is at 0 K, for perfectly ordered crystals, without zero-point energy, spin–orbit coupling, a Hubbard U or long-range dispersion forces.", "caveats": ["The ground state's runs didn't search the filling of the open d or f shell, so a state of lower energy, perhaps with a gap, may have been missed."]}, "notes": ["Yb's 4f electrons are in the valence. Functionals often place such levels poorly, and we haven't tested RPBE on them."], "caution": "Some of these results are doubtful; see the notes after them.", "values": {"volume_Å3_per_atom": 14.58, "density_g_per_cm3": 6.12, "formation_energy_eV_per_atom": -2.758, "band_gap_eV": 0.0, "magnetic_order": "ferromagnetic", "net_spin_moment_μB_per_formula_unit": 1.0, "largest_atomic_spin_moment_μB": 0.82}, "structure": {"cell": {"a": 5.884, "b": 5.942, "c": 10.187, "beta": 125.05}, "sites": [["Sr", "4e", 0.2574, 0.0339, 0.7497], ["Yb", "2a", 0, 0, 0], ["Nb", "2d", 0.5, 0, 0.5], ["O", "4e", 0.1867, 0.0239, 0.2646], ["O", "4e", 0.2673, 0.7013, 0.0386], ["O", "4e", 0.3461, 0.2279, 0.0444]], "relaxed_in": "RPBE", "starting_structure": "a measured one from the Crystallography Open Database", "before_relaxation": {"space_group": "P2_1/c", "cell": {"a": 5.791, "b": 5.822, "c": 10.031, "beta": 125.13}, "sites": [["Sr", "4e", 0.2549, 0.0271, 0.7489], ["Yb", "2a", 0, 0, 0], ["Nb", "2d", 0.5, 0, 0.5], ["O", "4e", 0.192, 0.015, 0.262], ["O", "4e", 0.265, 0.699, 0.035], ["O", "4e", 0.338, 0.227, 0.037]]}}, "measured": ["Measured at 295 K: a = 5.791 Å, b = 5.822 Å, c = 10.031 Å and β = 125.13° (Yang et al., Acta Crystallographica B, 1999; COD 2003132). The relaxed volume is 5.4% larger. In the measured cell, the relaxed fractional coordinates put every atom within 0.08 Å of its measured place."], "notes_on_the_results": {"notes": ["Relaxed Sr₂YbNbO₆: space group P2_1/c, 20 atoms in the primitive cell, 14.58 Å³ per atom, 6.12 g/cm³", "Neighbours: Sr has 10 O (8 at 2.56 to 2.97 and 2 at 3.35 to 3.37 Å) [2 more O at 3.52 to 3.56 Å]. Yb has 6 O (2 at 2.25 and 4 at 2.26 Å) [YbO₆ octahedron]. Nb has 6 O (4 at 2.02 and 2 at 2.03 Å) [NbO₆ octahedron]. O1 has 1 Nb at 2.02 Å, 1 Yb at 2.26 Å and 4 Sr (2 at 2.56 to 2.68 and 2 at 3.35 to 3.37 Å). O2 has 1 Nb at 2.02 Å, 1 Yb at 2.25 Å and 3 Sr (1 at 2.59, 1 at 2.83 and 1 at 2.95 Å). O3 has 1 Nb at 2.03 Å, 1 Yb at 2.26 Å and 3 Sr (1 at 2.58, 1 at 2.81 and 1 at 2.97 Å). The shortest Sr–Yb distance is 3.47 Å and Sr–Nb 3.47 Å.", "Formation energy: −2.758 eV per atom, from fcc Sr (space group Fm-3m, ferromagnetic in RPBE, unlike the real metal), fcc Yb (space group Fm-3m), bcc Nb (space group Im-3m) and O₂ molecules.", "Magnetism: undecided, since the lowest states are too close to rank with confidence. One has opposed spins and no net moment, and the results here are for another, which is ferromagnetic, with a net moment of 1.00 μB per formula unit (μ₀M = 0.080 T). The moments within atomic spheres, whose radii are about 0.4 of each atom's shortest bond and so grow with it, are Yb 0.82, O2 0.03 μB.", "This is the lowest state found from ten collinear starts. On the structure relaxed from parallel spins, rougher runs with fewer k-points give the states these energies in meV per Yb, by the share of Yb–Yb pairs that are opposed: parallel, 0; 1/3 at 5.89 Å, half at 5.91 Å and none at 5.94 Å, +1.9; 2/3 at 5.89 Å, half at 5.91 Å and all at 5.94 Å, +2.0; 2/3 at 5.89 Å, 1/4 at 5.91 Å and half at 5.94 Å, +3.2; all at 5.89 Å, none at 5.91 Å and none at 5.94 Å, +16.3. With the full k-points, and relaxed only where that promised a gain, the best other state of short period lies 2.0 meV per Yb higher. An order that turns over less often, as with two layers up and two down, or unevenly, as with one spin in four, lies closer to parallel spins, at +1.8 meV per Yb with the full k-points, but isn't counted as the best other state. The list leaves out further states, from +3.3 up.", "Band gap (RPBE): none, or under 0.05 eV, as the valence and conduction bands touch or nearly do. The density of states at the Fermi level, averaged over about 0.1 eV, is 0.51 per eV per atom. Its spin polarisation is 100%, in favour of the minority spin. It is a half-metal: the majority spin has a gap of 3.12 eV, with the Fermi level 0.35 eV above the gap's lower edge."]}, "run_times": {"this_calculation": ["RPBE single point, 4 runs (20 atoms): from 24 s (72 k-points, light settings) to 5.9 min (36 k-points, spin-polarised) on 4 vCPUs (Intel Xeon), summing to 11 min.", "RPBE single point, 12 runs (spin-polarised): from 37 s (40 atoms, 32 k-points, light settings) to 8.8 min (40 atoms, 144 k-points) on 16 vCPUs, summing to 30 min.", "RPBE single point (40 atoms, 144 k-points, spin-polarised): 9.8 min on 32 vCPUs (AMD EPYC).", "RPBE relaxation, 3 runs (spin-polarised): from 68 s (40 atoms, 36 k-points, 2 steps) to 9.5 min (40 atoms, 80 k-points, 2 steps) on 16 vCPUs (AMD EPYC), summing to 13 min.", "RPBE single point, with its SCF unconverged (40 atoms, 144 k-points, spin-polarised): 6.2 min on 16 vCPUs (AMD EPYC).", "RPBE single point with band energies, 2 runs (20 atoms, 288 k-points, spin-polarised): 2.4 min (bands at 5 k-points) and 3.1 min (bands at 251 k-points) on 16 vCPUs (Intel Xeon).", "Together these used 21 vCPU-hours."]}}